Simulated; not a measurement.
{"formula": "Ba4Sb2SiSe11", "space_group": "Cmc2_1", "property": "phonon spectrum", "method": {"name": "harmonic phonons by finite displacements in r²SCAN+rVV10", "program": "Our DFT code for the forces and phonopy 4.13 for the interpolation, with our own scripts for the force constants and sums", "known_error": "In our tests of r²SCAN, 11 of 136 crystals with a measured structure had an imaginary mode, and in 7 crystals whose lowest mode was at 20i to 73i cm⁻¹, VASP's lay within 9 cm⁻¹ of it."}, "notes": ["The force constants are from frozen waves at 6 distinct wavevectors, on a superlattice that is at least 17 Å across.", "The LO–TO splitting is from Born charges and ε∞ found by perturbation theory in our DFT code with r²SCAN.", "The optical frequencies at Γ are without the shift of the longitudinal modes.", "The zone's boundary is listed only where a wave doubles the cell.", "The dispersion's lines are in the reciprocal axes of the conventional cell, and run from Γ up to the wave that doubles the primitive cell. A point with * is interpolated, which is least sure for the lowest branches, and can make a real mode imaginary. At ζ = 0 the longitudinal modes have their shift for that direction. Only the lowest and the highest modes are listed, and … stands for the rest.", "A negative frequency is an imaginary one.", "Wavevectors q are in the reciprocal axes of the conventional cell. After ≡ comes the shortest equivalent one.", "The values leave out spin–orbit coupling.", "The remaining notes are on the crystal's structure and ground state.", "The gap in r²SCAN+rVV10 is typically 20 to 30% too narrow, by our tests."], "caution": "Some of these results are doubtful; see the notes after them.", "structure": {"cell": {"a": 9.426, "b": 25.614, "c": 8.781}, "sites": [["Ba", "8b", 0.2456, 0.0384, 0], ["Ba", "8b", 0.247, 0.2904, 0.2633], ["Sb", "4a", 0, 0.1489, 0.3315], ["Sb", "4a", 0, 0.3551, 0.8311], ["Si", "4a", 0, 0.4206, 0.1725], ["Se", "4a", 0, 0.0299, 0.2838], ["Se", "4a", 0, 0.0538, 0.6553], ["Se", "4a", 0, 0.1162, 0.8557], ["Se", "4a", 0, 0.2335, 0.4911], ["Se", "4a", 0, 0.268, 0.9726], ["Se", "4a", 0, 0.3753, 0.3922], ["Se", "4a", 0, 0.4941, 0.7445], ["Se", "8b", 0.191, 0.4003, 0.0245], ["Se", "8b", 0.2179, 0.164, 0.1578]], "relaxed_in": "r²SCAN+rVV10", "starting_structure": "a calculated one from the Materials Project"}, "values": {"has_imaginary_modes": true, "most_imaginary_frequency_cm-1": -12, "most_imaginary_at": "q = (1, 0, 0) ≡ (0, 1, 0)", "highest_frequency_cm-1": 451, "optical_frequencies_at_gamma_cm-1": [10, 15, 41, 45, 46, 46, 46, 50, 50, 53, 54, 54, 56, 56, 57, 57, 57, 59, 60, 61, 62, 63, 64, 65, 67, 69, 72, 73, 74, 76, 76, 76, 79, 79, 81, 82, 84, 85, 87, 88, 89, 89, 89, 92, 92, 93, 93, 94, 96, 100, 100, 101, 103, 103, 104, 106, 106, 108, 110, 112, 113, 114, 116, 116, 117, 118, 120, 120, 122, 122, 126, 129, 130, 137, 137, 138, 139, 143, 148, 155, 157, 160, 161, 178, 180, 203, 204, 204, 207, 212, 214, 225, 225, 226, 227, 232, 234, 255, 255, 411, 414, 422, 424, 443, 443], "highest_longitudinal_frequency_at_gamma_cm-1": 451, "frequencies_at_zone_boundary_cm-1": {"q = (1, 0, 0) ≡ (0, 1, 0)": [-12, 12, 22, 26, 28, 31, 39, 42, 45, 47, 49, 50, 51, 53, 55, 56, 57, 57, 58, 58, 59, 59, 63, 64, 64, 64, 64, 67, 68, 69, 70, 74, 75, 77, 79, 79, 81, 81, 82, 82, 83, 84, 84, 88, 89, 91, 92, 92, 93, 96, 98, 99, 100, 100, 104, 104, 104, 104, 106, 107, 109, 110, 110, 111, 114, 116, 116, 117, 120, 120, 121, 122, 123, 126, 129, 137, 137, 138, 139, 139, 144, 148, 156, 157, 160, 160, 179, 180, 203, 203, 204, 209, 214, 215, 225, 225, 226, 228, 232, 235, 255, 255, 411, 414, 422, 427, 443, 444], "q = (1/2, 1/2, 1/2)": [-10, -10, 35, 35, 38, 38, 42, 42, 46, 46, 47, 47, 51, 51, 52, 52, 56, 56, 57, 57, 61, 61, 65, 65, 68, 68, 70, 70, 73, 73, 76, 76, 77, 77, 78, 78, 81, 81, 83, 83, 85, 85, 88, 88, 91, 91, 92, 92, 96, 96, 98, 98, 101, 101, 101, 101, 103, 103, 106, 106, 111, 111, 113, 113, 115, 115, 115, 115, 119, 119, 122, 122, 123, 123, 129, 129, 136, 136, 138, 138, 146, 146, 156, 156, 164, 164, 180, 180, 203, 203, 208, 208, 213, 213, 225, 225, 226, 226, 233, 233, 255, 255, 414, 414, 421, 421, 445, 445], "q = (1/2, 1/2, 0)": [21, 27, 34, 36, 38, 39, 40, 46, 46, 47, 49, 50, 52, 52, 53, 54, 56, 58, 59, 61, 62, 63, 63, 64, 65, 66, 66, 67, 69, 70, 70, 74, 74, 76, 77, 78, 79, 80, 81, 84, 84, 85, 87, 87, 88, 90, 91, 93, 94, 95, 96, 98, 99, 100, 102, 103, 104, 105, 106, 109, 109, 111, 112, 114, 114, 115, 116, 118, 119, 120, 123, 124, 125, 125, 130, 132, 135, 136, 137, 141, 143, 147, 155, 156, 163, 169, 178, 183, 203, 203, 207, 208, 214, 214, 225, 225, 226, 226, 232, 234, 255, 255, 413, 415, 422, 424, 442, 443], "q = (0, 0, 1/2)": [24, 24, 33, 33, 39, 39, 46, 46, 46, 46, 48, 48, 52, 52, 53, 53, 55, 55, 58, 58, 60, 60, 62, 62, 63, 63, 65, 65, 67, 67, 73, 73, 76, 76, 79, 79, 82, 82, 84, 84, 85, 85, 86, 86, 90, 90, 92, 92, 95, 95, 98, 98, 99, 99, 101, 101, 104, 104, 105, 105, 109, 109, 110, 110, 117, 117, 118, 118, 118, 118, 122, 122, 124, 124, 129, 129, 138, 138, 139, 139, 147, 147, 156, 156, 161, 161, 180, 180, 204, 204, 208, 208, 212, 212, 225, 225, 227, 227, 233, 233, 255, 255, 413, 413, 421, 421, 448, 448], "q = (1, 0, 1/2) ≡ (0, 1, 1/2)": [27, 27, 33, 33, 35, 35, 39, 39, 47, 47, 52, 52, 52, 52, 56, 56, 56, 56, 57, 57, 61, 61, 63, 63, 64, 64, 67, 67, 69, 69, 72, 72, 76, 76, 77, 77, 81, 81, 82, 82, 83, 83, 85, 85, 89, 89, 90, 90, 95, 95, 97, 97, 98, 98, 103, 103, 103, 103, 106, 106, 110, 110, 111, 111, 116, 116, 118, 118, 119, 119, 124, 124, 124, 124, 128, 128, 138, 138, 139, 139, 146, 146, 157, 157, 161, 161, 180, 180, 204, 204, 207, 207, 213, 213, 225, 225, 226, 226, 234, 234, 255, 255, 413, 413, 421, 421, 448, 448]}, "dispersion_cm-1": {"(ζ, 0, 0)": {"ζ = 0": [0, 0, 0, 10, 23, 41, 45, 46, 47, 48, 50, 50, 53, 53, 55, 56, 57, "…", 414, 422, 424, 443, 443], "ζ = 1/2*": [21, 27, 34, 35, 38, 40, 40, 45, 47, 48, 49, 50, 51, 53, 54, "…", 415, 422, 423, 442, 443], "ζ = 1": [-12, 12, 22, 26, 28, 31, 39, 42, 45, 47, 49, 50, 51, 53, 55, "…", 414, 422, 427, 443, 444]}, "(0, ζ, 0)": {"ζ = 0": [0, 0, 0, 10, 15, 41, 45, 46, 46, 47, 50, 50, 53, 54, 54, 56, 56, 57, "…", 414, 422, 428, 443, 443], "ζ = 1/2*": [-10, 12, 14, 20, 22, 35, 39, 45, 47, 48, 48, 52, 53, 54, 55, "…", 414, 422, 427, 443, 443], "ζ = 1": [-12, 12, 22, 26, 28, 31, 39, 42, 45, 47, 49, 50, 51, 53, 55, "…", 414, 422, 427, 443, 444]}, "(0, 0, ζ)": {"ζ = 0": [0, 0, 0, 10, 15, 41, 45, 46, 46, 47, 50, 50, 53, 54, 54, 56, 56, 57, 57, "…", 414, 422, 424, 443, 451], "ζ = 1/8*": [-6, 9, 14, 14, 21, 41, 44, 46, 46, 47, 50, 51, 53, 53, 54, "…", 414, 422, 423, 443, 451], "ζ = 1/4*": [8, 18, 22, 27, 29, 40, 43, 45, 46, 47, 50, 50, 52, 52, 53, "…", 414, 421, 422, 445, 450], "ζ = 1/2": [24, 24, 33, 33, 39, 39, 46, 46, 46, 46, 48, 48, 52, 52, 53, 53, 55, 55, 58, 58, 60, 60, 62, 62, 63, 63, 65, 65, 67, 67, 73, 73, "…", 233, 233, 255, 255, 413, 413, 421, 421, 448, 448]}}, "density_of_states": {"bin_width_cm-1": 25, "percent_of_modes": [2, 9, 19, 20, 19, 8, 4, 2, 6, 5, 2, 0, 0, 0, 0, 0, 4, 2, 0], "percent_imaginary": 0.1}, "mean_frequency_cm-1": null, "zero_point_energy_meV_per_atom": null, "vibrational_entropy_J_per_K_mol_atoms": null, "isochoric_heat_capacity_J_per_K_mol_atoms": null}, "ground_state": {"method": "r²SCAN+rVV10", "program": "our DFT code", "energy_above_hull_meV_per_atom": 0, "magnetic_order": "none"}, "notes_on_the_results": {"notes": ["There are imaginary modes at 2 of the 6 wavevectors that were calculated. The lowest calculated mode is 12i cm⁻¹ at the zone-boundary point q = (1, 0, 0) ≡ (0, 1, 0). It has 74% of its kinetic energy on Se, 14% on Ba and 11% on Sb, and moves the atoms mostly along a. Se moves furthest. So the crystal would probably distort at 0 K, unless zero-point motion prevents it. Heat can make such a structure stable, which harmonic phonons can't show.", "The sums over the modes don't count as values, since they need every mode to be real. With every imaginary mode, which is 0.1% of all, taken as a real one of the same size, the sums over the zone give a mean frequency of 127 cm⁻¹, a zero-point energy of 23.5 meV per atom, and at 298 K an entropy of 43.1 and a heat capacity of 23.9 J/(K·mol of atoms). The lowest gap in the spectrum runs from 148 to 155 cm⁻¹."]}, "run_times": {"this_property": ["Our DFT code, r²SCAN+rVV10 single point, 269 runs: from 39 s (36 atoms, 48 k-points) to 6.3 min (72 atoms, 24 k-points) on 16 vCPUs, summing to 9.0 h.", "Our DFT code, r²SCAN DFPT permittivity and Born charges with their ground state (36 atoms, 24 k-points, 64-point k-mesh for the density and further k-points of its own for the field's response): 12 min on 16 vCPUs (Intel Xeon).", "phonopy, phonon spectrum and thermal properties from given force constants (36 atoms): 19 s on 4 vCPUs (Intel Xeon).", "phonopy, phonon density of states from given force constants (36 atoms): 3 s on 4 vCPUs (Intel Xeon).", "phonopy, phonon dispersion from given force constants (36 atoms): 3 s on 4 vCPUs (Intel Xeon).", "Together these used 148 vCPU-hours."]}}